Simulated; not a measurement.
{"formula": "NbCoNiGa", "space_group": "F-43m", "property": "optical response and colour of a metal", "method": {"name": "r²SCAN", "program": "dft", "known_error": "In our tests on 21 metals, its reflectance near 633 nm missed the measured one by 4 percentage points in the median, but by 19 to 28 in copper, TiN and AuAl₂, and in an earlier test by 38 in VN."}, "notes": ["The spectrum is that of independent particles, without local fields or spin–orbit coupling. The free electrons' damping isn't calculated, but taken as 0.1 eV. The transitions between bands are smeared by 0.1 eV, and their lifetimes, which would smooth peaks and dips, are left out.", "A reflectance is a flat surface's at normal incidence, and the colour is that of its mirror reflection in daylight. They and ε are means over polarisations. The film is free-standing and has that mean ε, and the sunlight is AM1.5G. The sphere is far smaller than the wavelength, and a value for a range is a mean over photon energy. The dip is the lowest clear local minimum from 390 to 750 nm, and its place is only rough.", "These are the figures of the magnetic order that is given, and can change much with that order. The plasma energy and colour can be far off if the moments are false. Its magnetic order, with its orbitals, has less symmetry than the structure, and so adds to any difference between polarisations. Domains, or warmth, would average that part out.", "The lowest plasmon is taken as the first energy at which ε₁ rises through zero with an ε₂ under 2, or under 5 if that zero is sharp. The strongest peak of energy loss can lie far higher. Over 8 eV ε₁ often grazes zero, so the plasmon can be many eV wide, and another zero could have counted. Its energy hasn't been tested against measurement.", "The remaining notes are on the crystal's structure and ground state.", "r²SCAN puts the magnetic metals Cr, Fe and Co too low in energy beside many of their compounds, so one that has been made can seem unstable, most of all where that element is among its competing phases.", "r²SCAN can give a metal moments that are too large, or that the real one lacks, and can choose the wrong order."], "caution": "The crystal's structure or ground state is in some doubt; see the notes after the results.", "values": {"unscreened_plasma_energy_of_free_electrons_eV": 1.54, "polarisation_of_plasmon_and_onset": "in the direction in which the crystal conducts best", "lowest_plasmon_eV": 16.31, "interband_onset_eV": null, "reflectance_percent": {"450 nm": 51, "550 nm": 47, "633 nm": 46, "650 nm": 47}, "permittivity_at_633_nm": {"ε1": 9.0, "ε2": 18}, "dip_in_reflectance": {"wavelength_nm": 620, "reflectance_percent": 46}, "interband_ε2": {"0.5 eV": 42, "0.75 eV": 61, "1 eV": 51, "1.25 eV": 28, "1.5 eV": 19, "2 eV": 17, "3 eV": 23, "5 eV": 10}, "colour_CIELAB": {"L*": 74, "a*": 1, "b*": -4, "C*": 4}, "sunlight_absorbed_by_an_opaque_piece_percent": 46, "daylight_through_a_10_nm_film_percent": 23, "width_of_hyperbolic_range_eV": null, "absorption_of_a_small_sphere_in_water_um2_per_um3": {"400 to 700 nm": 8.8, "700 to 1350 nm": 5.0}, "mean_interband_ε2_from_800_to_2500_nm": 41}, "structure": {"cell": {"a": 5.949}, "sites": [["Nb", "4a", 0, 0, 0], ["Co", "4c", 0.25, 0.25, 0.25], ["Ni", "4d", 0.75, 0.75, 0.75], ["Ga", "4b", 0.5, 0.5, 0.5]], "relaxed_in": "r²SCAN", "starting_structure": "a calculated one from the Open Quantum Materials Database"}, "ground_state": {"method": "r²SCAN", "program": "dft", "energy_above_hull_meV_per_atom": 63, "magnetic_order": "antiferromagnetic"}, "notes_on_the_results": {"notes": ["The free electrons' plasma energy is 1.54 eV (1.7 at 35° from a, 1.7 at 45° from c and 1.0 at 55° from b). The plasmon is given for light polarised in the direction in which the crystal conducts best. That polarisation's ε₁ first rises through zero at 0.33 eV, but with an ε₂ of 61 that is too damped to count as a plasmon. The lowest zero that is sharp, or has little loss, is the plasmon at 16.31 eV.", "Up to 8 eV, the mean ε₂ of the transitions between bands has local peaks of 71 at 0.8 eV and 26 at 3.3 eV. For light polarised in the direction in which the crystal conducts best, the ε₂ of the transitions between bands is already over 1 at 0.3 eV, the lowest energy that is looked at, so no onset is given. A clear window, in which it stays under 1 just above the plasmon, is looked for only where the plasmon lies under 5 eV.", "At 633 nm, depending on the polarisation, the reflectance runs from 45 to 48%, a contrast of 3 points.", "The absorption of a small sphere of it in water has no strong, clear peak between 0.5 and 5 eV, but rises to 53 μm² per μm³ by 5 eV. The sphere's plasmon needs ε₁ near −3.5 and a small ε₂.", "From 1.21 eV to 1.36 eV, ε₁ is negative for one polarisation and positive for another, and that is the widest of several such stretches. But to count as hyperbolic it has to be larger in size than ε₂ in both, and no such range is 0.05 eV wide. Within that stretch it comes nearest at 1.24 eV, where ε is −0.83 + 29i at 35° from c and 0.92 + 26i at 55° from b.", "The order of its spins splits polarisations that the structure makes alike, so its contrast between polarisations and any hyperbolic range may owe something to that order, and aren't given as values.", "The remaining notes are on the crystal's structure and ground state.", "In its magnetic order, a distortion strains the crystal by up to 0.5% and shifts atoms by up to 0.03 Å, which is averaged out in the structure that is given."]}, "run_times": {"this_property": ["r²SCAN single point with independent-particle optics (8 atoms, 864 k-points, 126 bands, k·p interpolation between the k-points, spin-polarised): 5.2 min on 4 vCPUs (Intel Xeon)."]}}